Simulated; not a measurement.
{"formula": "Sc4FeIr", "space_group": "C2/c", "property": "altermagnetism and spin splitting", "method": {"name": "r²SCAN", "program": "dft", "known_error": "Its classing of a given order agreed with a second analysis for all 137 antiferromagnets in our tests, so it is as sure as the calculated order and structure."}, "notes": ["The values leave out spin–orbit coupling.", "The remaining notes are on the crystal's structure and ground state.", "r²SCAN puts the magnetic metals Cr, Fe and Co too low in energy beside many of their compounds, so one that has been made can seem unstable, most of all where that element is among its competing phases.", "r²SCAN can give a metal moments that are too large, or that the real one lacks, and can choose the wrong order."], "values": {"is_altermagnet": false, "largest_spin_moment_within_a_sphere_μB": 2.04}, "structure": {"cell": {"a": 8.25, "b": 12.212, "c": 5.511, "beta": 120.49}, "sites": [["Sc", "8f", 0.1294, 0.1784, 0.0971], ["Sc", "8f", 0.1952, 0.4375, 0.2809], ["Fe", "4e", 0, 0.0018, 0.25], ["Ir", "4e", 0, 0.6385, 0.25]], "relaxed_in": "r²SCAN", "starting_structure": "a calculated one from the Alexandria database"}, "ground_state": {"method": "r²SCAN", "program": "dft", "energy_above_hull_meV_per_atom": 137, "magnetic_order": "antiferromagnetic"}, "notes_on_the_results": {"notes": ["In the calculated order, spins are parallel out to 5.51 Å, and opposed in all of the Fe–Fe pairs at 7.06 Å and in all at 7.13 Å. The real crystal's pattern can be another.", "It isn't an altermagnet, since a translation takes one spin's atoms to the other's, which makes the two spins' bands the same at every k-point. None of the orders that were searched is one."]}}